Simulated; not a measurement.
{"formula": "IrPt2Zn8", "space_group": "Immm", "property": "Bader charges", "method": {"name": "r²SCAN, with Bader's analysis of the density", "program": "our DFT code", "known_error": "In our tests on over 100 crystals, our DFT code's and VASP's mean charges of an element differed by 0.01 e in the median, and by about 0.3 e at most, in perchlorates, where our DFT code's match a calculation with all the electrons."}, "notes": ["Sites are numbered by element in the order of the structure's list, and are given only where an element's atoms differ by 0.05 e or more.", "A Bader charge is not an oxidation state: in a salt it's usually smaller, and in an alloy it also counts how the atoms share the space.", "Our own script averages the atoms' charges, and gives any maximum of the density on a bond between two like atoms of a non-metal or metalloid to those atoms.", "Electrons between the atoms, as in an electride, count as an atom's unless the density has a maximum there.", "The values leave out spin–orbit coupling."], "structure": {"cell": {"a": 4.107, "b": 6.792, "c": 11.371}, "sites": [["Ir", "2a", 0, 0, 0], ["Pt", "4i", 0, 0, 0.297], ["Zn", "4h", 0, 0.1983, 0.5], ["Zn", "4j", 0.5, 0, 0.1483], ["Zn", "8l", 0, 0.2905, 0.1447]], "relaxed_in": "r²SCAN", "starting_structure": "a calculated one from the Alexandria database"}, "values": {"mean_charges_e": {"Ir": -1.12, "Pt": -1.13, "Zn": 0.42}, "charges_of_unlike_sites_e": {"Zn1": 0.37, "Zn2": 0.47, "Zn3": 0.43}, "mean_basin_volumes_Å3": {"Ir": 20.3, "Pt": 20.7, "Zn": 12.1}}, "ground_state": {"method": "r²SCAN", "program": "our DFT code", "energy_above_hull_meV_per_atom": 16, "magnetic_order": "none"}, "run_times": {"this_property": ["Our DFT code, r²SCAN single point with Bader charges (11 atoms, 540 k-points): 25 s on 4 vCPUs (AMD EPYC)."]}}